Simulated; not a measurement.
{"series": "Ions by the loss of F from MF3(PMe3), in the gas", "what_changes": "the central atom, M", "about": "These values are gathered from the members' own records, and the series may have further members that aren't given here. A pair of members is compared in the methods that have both. The methods disagree on it if two put it in opposite orders, each by more than any stated margin, and it's otherwise too close to tell if one is within that margin. Signs are counted likewise. A percentage is null where the mean size is within the margin. Agreement between methods doesn't show that they're right.", "quantities": [{"quantity": "the threshold at 0 K of dissociative attachment, with the electron on what is lost, in eV", "methods_and_checks": ["A threshold is the least energy that an electron has to bring for the parts at rest, with no barrier or resonance calculated, and a negative one means that the step gives out energy. Single points in PySCF, in a triple-zeta basis with diffuse functions (quadruple zeta for CCSD(T)), on ωB97X-D3(BJ) structures, with a shared spin–orbit shift and, unless the value is vertical, zero-point energy. A member may never have been made. Each ion has the lowest form that any start reached. Other isomers weren't searched for, and may lie lower. Thresholds of attachment aren't checked against measurements."], "members": [{"member": "e⁻ + BF3(PMe3) → BF2(PMe3) + F⁻", "ωB97M-V": 3.65, "PBE0-D3(BJ)": 3.47, "r²SCAN-D4": 3.45, "B2GP-PLYP-D3(BJ)": 3.56, "CCSD(T)": 3.64}, {"member": "e⁻ + AlF3(PMe3) → AlF2(PMe3) + F⁻", "ωB97M-V": 3.81, "PBE0-D3(BJ)": 3.6, "r²SCAN-D4": 3.65, "B2GP-PLYP-D3(BJ)": 3.73, "CCSD(T)": 3.8}, {"member": "e⁻ + GaF3(PMe3) → GaF2(PMe3) + F⁻", "ωB97M-V": 2.27, "PBE0-D3(BJ)": 2.27, "r²SCAN-D4": 2.26, "B2GP-PLYP-D3(BJ)": 2.34}, {"member": "e⁻ + InF3(PMe3) → InF2(PMe3) + F⁻", "ωB97M-V": 1.51, "PBE0-D3(BJ)": 1.48, "r²SCAN-D4": 1.46, "B2GP-PLYP-D3(BJ)": 1.48}], "agreement": {"margin": 0.05, "all methods": {"on_each_member's_sign": {"agree": 4, "disagree": 0}, "on_each_pair's_order": {"agree": 6, "disagree": 0}}, "PBE0-D3(BJ) against ωB97M-V": {"on_each_member's_sign": {"agree": 4, "disagree": 0}, "on_each_pair's_order": {"agree": 6, "disagree": 0}, "mean_difference": -0.105, "mean_absolute_difference_as_percent_of_the_mean_size": 3.7, "mean_absolute_difference_in_changes_between_members_as_percent_of_their_mean_size": 9.4}, "r²SCAN-D4 against ωB97M-V": {"on_each_member's_sign": {"agree": 4, "disagree": 0}, "on_each_pair's_order": {"agree": 6, "disagree": 0}, "mean_difference": -0.105, "mean_absolute_difference_as_percent_of_the_mean_size": 3.7, "mean_absolute_difference_in_changes_between_members_as_percent_of_their_mean_size": 8.2}, "B2GP-PLYP-D3(BJ) against ωB97M-V": {"on_each_member's_sign": {"agree": 4, "disagree": 0}, "on_each_pair's_order": {"agree": 6, "disagree": 0}, "mean_difference": -0.0325, "mean_absolute_difference_as_percent_of_the_mean_size": 2.4, "mean_absolute_difference_in_changes_between_members_as_percent_of_their_mean_size": 6.4}, "CCSD(T) against ωB97M-V": {"on_each_member's_sign": {"agree": 2, "disagree": 0}, "on_each_pair's_order": {"agree": 1, "disagree": 0}, "mean_difference": -0.01, "mean_absolute_difference_as_percent_of_the_mean_size": 0.3, "mean_absolute_difference_in_changes_between_members_as_percent_of_their_mean_size": 0.0}}}, {"quantity": "the threshold at 0 K of dissociative ionisation, in eV", "methods_and_checks": ["A threshold is the least energy that an electron has to bring for the parts at rest, with no barrier or resonance calculated, and a negative one means that the step gives out energy. Single points in PySCF, in a triple-zeta basis with diffuse functions (quadruple zeta for CCSD(T)), on ωB97X-D3(BJ) structures, with a shared spin–orbit shift and, unless the value is vertical, zero-point energy. A member may never have been made. Each ion has the lowest form that any start reached. Other isomers weren't searched for, and may lie lower. The check that follows covers only the members that are marked as within it. On 16 measured thresholds of dissociative ionisation (of halomethanes, three hydrides and three carbonyls), ωB97M-V is off by a mean of 0.25 eV (2.1%), which passes the limit of 3% that was set beforehand, as do its trends."], "members": [{"member": "e⁻ + BF3(PMe3) → BF2(PMe3)⁺ + F + 2 e⁻", "ωB97M-V": 11.76, "PBE0-D3(BJ)": 11.63, "r²SCAN-D4": 11.75, "B2GP-PLYP-D3(BJ)": 11.7, "CCSD(T)": 11.8}, {"member": "e⁻ + AlF3(PMe3) → AlF2(PMe3)⁺ + F + 2 e⁻", "ωB97M-V": 12.63, "PBE0-D3(BJ)": 12.46, "r²SCAN-D4": 12.63, "B2GP-PLYP-D3(BJ)": 12.62, "CCSD(T)": 12.73}, {"member": "e⁻ + GaF3(PMe3) → GaF2(PMe3)⁺ + F + 2 e⁻", "ωB97M-V": 11.78, "PBE0-D3(BJ)": 11.62, "r²SCAN-D4": 11.78, "B2GP-PLYP-D3(BJ)": 11.79}, {"member": "e⁻ + InF3(PMe3) → InF2(PMe3)⁺ + F + 2 e⁻", "ωB97M-V": 11.42, "PBE0-D3(BJ)": 11.23, "r²SCAN-D4": 11.39, "B2GP-PLYP-D3(BJ)": 11.39}], "agreement": {"margin": 0.05, "all methods": {"on_each_member's_sign": {"agree": 4, "disagree": 0}, "on_each_pair's_order": {"agree": 5, "disagree": 0, "too_close_to_tell": 1}}, "PBE0-D3(BJ) against ωB97M-V": {"on_each_member's_sign": {"agree": 4, "disagree": 0}, "on_each_pair's_order": {"agree": 5, "disagree": 0, "too_close_to_tell": 1}, "mean_difference": -0.162, "mean_absolute_difference_as_percent_of_the_mean_size": 1.4, "mean_absolute_difference_in_changes_between_members_as_percent_of_their_mean_size": 5.2}, "r²SCAN-D4 against ωB97M-V": {"on_each_member's_sign": {"agree": 4, "disagree": 0}, "on_each_pair's_order": {"agree": 5, "disagree": 0, "too_close_to_tell": 1}, "mean_difference": -0.01, "mean_absolute_difference_as_percent_of_the_mean_size": 0.1, "mean_absolute_difference_in_changes_between_members_as_percent_of_their_mean_size": 2.7}, "B2GP-PLYP-D3(BJ) against ωB97M-V": {"on_each_member's_sign": {"agree": 4, "disagree": 0}, "on_each_pair's_order": {"agree": 5, "disagree": 0, "too_close_to_tell": 1}, "mean_difference": -0.0225, "mean_absolute_difference_as_percent_of_the_mean_size": 0.2, "mean_absolute_difference_in_changes_between_members_as_percent_of_their_mean_size": 6.3}, "CCSD(T) against ωB97M-V": {"on_each_member's_sign": {"agree": 2, "disagree": 0}, "on_each_pair's_order": {"agree": 1, "disagree": 0}, "mean_difference": 0.07, "mean_absolute_difference_as_percent_of_the_mean_size": 0.6, "mean_absolute_difference_in_changes_between_members_as_percent_of_their_mean_size": 6.9}}}, {"quantity": "the threshold at 0 K of dissociative attachment, with the electron on what remains, in eV", "methods_and_checks": ["A threshold is the least energy that an electron has to bring for the parts at rest, with no barrier or resonance calculated, and a negative one means that the step gives out energy. Single points in PySCF, in a triple-zeta basis with diffuse functions (quadruple zeta for CCSD(T)), on ωB97X-D3(BJ) structures, with a shared spin–orbit shift and, unless the value is vertical, zero-point energy. A member may never have been made. Each ion has the lowest form that any start reached. Other isomers weren't searched for, and may lie lower. Thresholds of attachment aren't checked against measurements."], "members": [{"member": "e⁻ + BF3(PMe3) → BF2(PMe3)⁻ (as loosely held pieces) + F", "note": "BF2(PMe3)⁻ has 1 stretched or broken B–P bond (4.59 Å). Without the long bond, its pieces are BF2 (Hirshfeld charge -0.83) and C3H9P (Hirshfeld charge -0.17). So this value isn't comparable with an intact ion's.", "ωB97M-V": 6.42, "PBE0-D3(BJ)": 6.58, "r²SCAN-D4": 6.68, "B2GP-PLYP-D3(BJ)": 6.59, "CCSD(T)": 6.46}, {"member": "e⁻ + AlF3(PMe3) → AlF2(PMe3)⁻ (as loosely held pieces) + F", "note": "AlF2(PMe3)⁻ has 1 stretched or broken Al–P bond (5.23 Å). Without the long bond, its pieces are AlF2 (Hirshfeld charge -0.90) and C3H9P (Hirshfeld charge -0.10). So this value isn't comparable with an intact ion's.", "ωB97M-V": 5.77, "PBE0-D3(BJ)": 5.8, "r²SCAN-D4": 6.02, "B2GP-PLYP-D3(BJ)": 6.0, "CCSD(T)": 5.89}, {"member": "e⁻ + GaF3(PMe3) → GaF2(PMe3)⁻ (as loosely held pieces) + F", "note": "GaF2(PMe3)⁻ has 1 stretched or broken Ga–P bond (5.26 Å). Without the long bond, its pieces are GaF2 (Hirshfeld charge -0.87) and C3H9P (Hirshfeld charge -0.13). So this value isn't comparable with an intact ion's.", "ωB97M-V": 3.44, "PBE0-D3(BJ)": 3.56, "r²SCAN-D4": 3.69, "B2GP-PLYP-D3(BJ)": 3.71}, {"member": "e⁻ + InF3(PMe3) → InF2(PMe3)⁻ + F", "ωB97M-V": 2.46, "PBE0-D3(BJ)": 2.5, "r²SCAN-D4": 2.57, "B2GP-PLYP-D3(BJ)": 2.49}], "agreement": {"margin": 0.05, "all methods": {"on_each_member's_sign": {"agree": 4, "disagree": 0}, "on_each_pair's_order": {"agree": 6, "disagree": 0}}, "PBE0-D3(BJ) against ωB97M-V": {"on_each_member's_sign": {"agree": 4, "disagree": 0}, "on_each_pair's_order": {"agree": 6, "disagree": 0}, "mean_difference": 0.0875, "mean_absolute_difference_as_percent_of_the_mean_size": 1.9, "mean_absolute_difference_in_changes_between_members_as_percent_of_their_mean_size": 3.3}, "r²SCAN-D4 against ωB97M-V": {"on_each_member's_sign": {"agree": 4, "disagree": 0}, "on_each_pair's_order": {"agree": 6, "disagree": 0}, "mean_difference": 0.217, "mean_absolute_difference_as_percent_of_the_mean_size": 4.8, "mean_absolute_difference_in_changes_between_members_as_percent_of_their_mean_size": 3.2}, "B2GP-PLYP-D3(BJ) against ωB97M-V": {"on_each_member's_sign": {"agree": 4, "disagree": 0}, "on_each_pair's_order": {"agree": 6, "disagree": 0}, "mean_difference": 0.175, "mean_absolute_difference_as_percent_of_the_mean_size": 3.9, "mean_absolute_difference_in_changes_between_members_as_percent_of_their_mean_size": 5.5}, "CCSD(T) against ωB97M-V": {"on_each_member's_sign": {"agree": 2, "disagree": 0}, "on_each_pair's_order": {"agree": 1, "disagree": 0}, "mean_difference": 0.08, "mean_absolute_difference_as_percent_of_the_mean_size": 1.3, "mean_absolute_difference_in_changes_between_members_as_percent_of_their_mean_size": 12.3}}}]}